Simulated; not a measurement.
{"formula": "Li5NI2", "space_group": "Immm", "property": "band gap under pressure", "method": {"name": "r²SCAN, from cells of slightly less and more volume with the shape and atoms relaxed, at 0 K", "program": "dft", "known_error": "In our tests of r²SCAN on nine mostly stiff crystals without moments, the gap's dE/d ln V was on average 1.0 eV from the measured one and its dE/dP 7 meV per GPa, though a soft crystal's error per GPa can be many times that."}, "notes": ["The slopes leave out spin–orbit coupling, which can change them.", "The remaining notes are on the crystal's structure and ground state.", "The gap in r²SCAN is typically 20 to 30% too narrow, by our tests."], "caution": "Some of these results are doubtful; see the notes after them.", "values": {"gap_slope_with_pressure_meV_per_GPa": null, "gap_slope_with_log_volume_eV": null, "least_direct_gap_slope_with_log_volume_eV": 1.61, "hydrostatic_bulk_modulus_GPa": 24.0}, "structure": {"cell": {"a": 4.075, "b": 6.454, "c": 12.388}, "sites": [["Li", "2a", 0, 0, 0], ["Li", "8l", 0, 0.2963, 0.3881], ["N", "2b", 0, 0.5, 0.5], ["I", "4j", 0.5, 0, 0.3297]], "relaxed_in": "r²SCAN", "starting_structure": "a calculated one, made by putting other elements into a structure from the Materials Project or the Crystallography Open Database and relaxing it with the learned potential PET-OMat"}, "ground_state": {"method": "r²SCAN", "program": "dft", "energy_above_hull_meV_per_atom": 0, "band_gap_eV": 2.92, "band_gap_with_spin_orbit_eV": 2.92, "magnetic_order": "none"}, "notes_on_the_results": {"notes": ["With 2% less and more volume (steps of 0.02 in ln V), and the shape and atoms relaxed, the pressure changes by +0.50 and −0.46 GPa, which is a bulk modulus of 24.0 GPa. Each 1% of volume changes a by 0.23%, b by 0.35% and c by 0.41%.", "The r²SCAN gap changes by −36 meV when squeezed and by −21 meV when stretched. Those make no single slope, as the bottom of the conduction bands moves to another k-point when stretched. The squeezed side alone gives a dE/d ln V of 1.81 eV and the stretched side −1.06, and neither counts as a result.", "The least direct gap changes by −32 meV when squeezed and by +32 meV when stretched, so its dE/d ln V is 1.61 eV and its dE/dP is −66.8 meV per GPa.", "The remaining notes are on the crystal's structure and ground state.", "The competing phase LiI in space group P6_3mc has its ions in tetrahedra, and isn't the usual form, which is rock salt."]}, "run_times": {"this_property": ["r²SCAN relaxation in a fixed cell, 6 runs (8 atoms, 243 k-points): from 5 s (3 steps) to 10 s (4 steps) on 16 vCPUs (Intel Xeon), summing to 47 s.", "r²SCAN single point with band energies, 3 runs (8 atoms, 72 k-points): from 12 s (bands at 33 k-points) to 13 s (bands at 48 k-points) on 4 vCPUs (Intel Xeon), summing to 38 s.", "Together these used 15 vCPU-minutes."]}}